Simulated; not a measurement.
{"formula": "RbAg3Te2", "space_group": "C2/m", "property": "Bader charges", "method": {"name": "r²SCAN+rVV10, with Bader's analysis of the density", "program": "our DFT code", "known_error": "In our tests on over 100 crystals, our DFT code's and VASP's mean charges of an element differed by 0.01 e in the median, and by about 0.3 e at most, in perchlorates, where our DFT code's match a calculation with all the electrons."}, "notes": ["A Bader charge is not an oxidation state: in a salt it's usually smaller, and in an alloy it also counts how the atoms share the space.", "Our own script averages the atoms' charges, and gives any maximum of the density on a bond between two like atoms of a non-metal or metalloid to those atoms.", "The values leave out spin–orbit coupling.", "The remaining notes are on the crystal's structure and ground state.", "r²SCAN+rVV10 puts Cu's and Ag's filled d levels too high, so such a compound's gap is typically 0.6 to 1.1 eV too narrow, and can close."], "structure": {"cell": {"a": 17.41, "b": 4.559, "c": 9.2, "beta": 112.73}, "sites": [["Rb", "4i", 0.1348, 0, 0.0473], ["Ag", "4i", 0.0613, 0, 0.4134], ["Ag", "4i", 0.3078, 0, 0.5408], ["Ag", "4i", 0.4144, 0, 0.3751], ["Te", "4i", 0.2019, 0, 0.7035], ["Te", "4i", 0.4781, 0, 0.7779]], "relaxed_in": "r²SCAN+rVV10", "starting_structure": "a measured one from the Crystallography Open Database"}, "values": {"mean_charges_e": {"Rb": 0.79, "Ag": 0.13, "Te": -0.58}, "mean_basin_volumes_Å3": {"Rb": 29.2, "Ag": 20.5, "Te": 38.9}}, "ground_state": {"method": "r²SCAN+rVV10", "program": "our DFT code", "energy_above_hull_meV_per_atom": 0, "magnetic_order": "none"}, "run_times": {"this_property": ["Our DFT code, r²SCAN+rVV10 single point with Bader charges (12 atoms, 108 k-points): 11 s on 16 vCPUs (AMD EPYC)."]}}